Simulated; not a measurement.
{"formula": "Ti4Ni4Ge7", "space_group": "I4/mmm", "property": "Bader charges", "method": {"name": "r²SCAN, with Bader's analysis of the density", "program": "our DFT code", "known_error": "In our tests on over 100 crystals, our DFT code's and VASP's mean charges of an element differed by 0.01 e in the median, and by about 0.3 e at most, in perchlorates, where our DFT code's match a calculation with all the electrons."}, "notes": ["Sites are numbered by element in the order of the structure's list, and are given only where an element's atoms differ by 0.05 e or more.", "A Bader charge is not an oxidation state: in a salt it's usually smaller, and in an alloy it also counts how the atoms share the space.", "Our own script averages the atoms' charges, and gives any maximum of the density on a bond between two like atoms of a non-metal or metalloid to those atoms.", "Electrons between the atoms, as in an electride, count as an atom's unless the density has a maximum there."], "structure": {"cell": {"a": 12.853, "c": 5.073}, "sites": [["Ti", "8h", 0.365, 0.365, 0], ["Ti", "8i", 0.1889, 0, 0], ["Ni", "16k", 0.1492, 0.6492, 0.25], ["Ge", "4e", 0, 0, 0.2517], ["Ge", "8h", 0.2019, 0.2019, 0], ["Ge", "8i", 0.4039, 0, 0], ["Ge", "8j", 0.2189, 0.5, 0]], "relaxed_in": "r²SCAN", "starting_structure": "a calculated one from the Materials Project"}, "values": {"mean_charges_e": {"Ti": 1.29, "Ni": -0.29, "Ge": -0.57}, "charges_of_unlike_sites_e": {"Ge1": -1.31, "Ge2": -0.75, "Ge3": 0.01, "Ge4": -0.61}, "mean_basin_volumes_Å3": {"Ti": 10.9, "Ni": 11.8, "Ge": 17.0}}, "ground_state": {"method": "r²SCAN", "program": "our DFT code", "energy_above_hull_meV_per_atom": 83, "magnetic_order": "none"}, "run_times": {"this_property": ["Our DFT code, r²SCAN single point with Bader charges (30 atoms, 320 k-points): 59 s on 16 vCPUs (AMD EPYC)."]}}